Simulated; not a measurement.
{"material": "amorphous Sb₅₅Ga₁₁Se₁₈Te₁₆", "nominal_atomic_percent": {"Ga": 11.0, "Sb": 55.0, "Se": 18.0, "Te": 16.0}, "how_its_cells_were_made": "A learned potential (a NEP) cooled 6 melts of about 100 atoms (starting temperature 1200 K) at 0.7 to 2.1 K/ps, under 0.3 GPa, and another, PET-MAD, annealed them. VASP, in r²SCAN+rVV10 without spin, then relaxed each glass's atoms and volume at 0 K. The melts were cooled under a load, which was chosen to bring six trial glasses near their measured densities. So fast a quench leaves more disorder than a real glass has, and the composition may really crystallise or unmix.", "cell": "Number 1 of 6. One cell's values scatter about the glass's.", "atoms_in_the_cell": {"Ga": 11, "Sb": 55, "Se": 18, "Te": 16}, "structure": {"method": "A learned potential's quench, last relaxed in r²SCAN+rVV10 by our DFT code.", "cubic_cell_side_angstrom": 14.661, "positions_angstrom": {"Ga": [[5.91, 12.12, 1.06], [4.87, 9.62, 13.2], [10.03, 12.22, 9.3], [6.53, 12.38, 9.74], [5.71, 10.54, 4.31], [8.03, 7.77, 2.64], [2.74, 10.04, 14.36], [3.35, 13.1, 6.64], [11.55, 8.93, 10.18], [6.77, 6.33, 13.22], [8.94, 4.78, 1.64]], "Sb": [[4.24, 9.67, 8.69], [5.5, 7.06, 5.15], [11.65, 9.97, 13.62], [0.18, 1.58, 7.95], [2.62, 6.82, 11.46], [9.0, 12.68, 5.53], [6.16, 3.0, 5.99], [8.87, 5.54, 9.69], [4.58, 3.28, 13.4], [4.58, 3.86, 9.43], [4.95, 7.12, 9.8], [2.5, 3.93, 11.45], [11.58, 6.05, 12.3], [3.1, 8.42, 6.35], [0.24, 3.21, 3.48], [13.42, 12.69, 5.53], [13.38, 4.19, 11.05], [0.91, 8.66, 1.11], [13.35, 4.06, 7.56], [1.99, 13.5, 14.13], [2.43, 0.2, 10.3], [8.21, 11.74, 13.0], [0.06, 5.4, 5.37], [0.4, 12.49, 3.14], [9.46, 2.93, 8.66], [12.47, 6.71, 4.15], [11.29, 2.25, 10.77], [13.22, 10.46, 2.18], [6.72, 9.32, 6.43], [10.31, 0.33, 0.12], [10.36, 6.41, 6.14], [2.01, 4.74, 1.83], [11.36, 0.72, 2.81], [13.02, 0.22, 9.81], [12.79, 13.65, 14.21], [6.1, 1.58, 2.67], [4.28, 14.29, 12.5], [13.98, 2.97, 13.57], [0.42, 6.09, 14.44], [14.05, 0.21, 1.79], [1.5, 10.19, 9.59], [1.12, 6.08, 9.12], [12.71, 11.91, 11.74], [14.47, 0.44, 12.35], [11.23, 12.65, 3.65], [9.52, 9.73, 5.82], [12.31, 6.49, 0.51], [6.86, 0.63, 8.02], [4.04, 1.35, 8.25], [2.52, 2.52, 5.13], [10.88, 3.5, 6.2], [4.67, 3.92, 3.68], [11.11, 2.94, 13.84], [1.36, 12.87, 8.43], [0.41, 8.43, 7.58]], "Se": [[9.87, 9.14, 11.91], [10.4, 13.22, 11.51], [9.61, 9.43, 3.24], [6.38, 8.28, 11.76], [5.79, 12.86, 7.37], [6.72, 10.06, 0.05], [8.28, 5.64, 3.77], [10.22, 13.83, 7.55], [11.42, 4.24, 1.63], [1.14, 11.29, 12.99], [8.17, 10.73, 9.29], [9.92, 11.5, 0.25], [6.9, 13.74, 14.26], [6.63, 12.47, 3.3], [7.99, 1.9, 4.51], [3.22, 5.37, 7.67], [3.47, 11.92, 1.2], [12.14, 10.96, 9.08]], "Te": [[13.38, 9.32, 4.78], [13.37, 0.83, 5.69], [13.58, 8.03, 11.67], [3.15, 14.55, 4.39], [7.35, 0.03, 10.71], [7.69, 2.73, 0.63], [8.8, 7.01, 0.17], [1.93, 7.33, 3.32], [2.89, 2.03, 0.57], [7.05, 5.39, 7.33], [11.86, 6.9, 8.56], [7.58, 4.26, 11.82], [5.47, 8.43, 2.6], [4.53, 11.68, 11.33], [3.07, 10.9, 4.96], [4.65, 5.84, 14.64]]}}, "density": {"method": "The volume that VASP's r²SCAN+rVV10 gave after the learned potential's quench.", "known_error": "It was about 4% under the measured density in 32 chalcogenide glasses and films.", "g_per_cm3": 5.76}, "thermal_conductivity": {"method": "Calculated by the harmonic theory of Allen and Feldman, in r²SCAN+rVV10 without spin, by our plane-wave PAW DFT code. That relaxed the cell's atoms again at its volume, to 0.003 eV/Å, and found its force constants by perturbation theory, at 420 eV and Γ. They were interpolated to 4×4×4 wavevectors, with the long-ranged forces of the Born charges. A mode's diffusivity sums its couplings to the others by the heat flux, and we gave that sum's delta function a Gaussian's standard deviation of 0.33 meV, which is four spacings of the lower half of the modes. The modes have Bose–Einstein statistics, and the structure is frozen at every temperature. Anharmonicity, the long free paths of sound waves, any electrons' heat and a film's interfaces are left out.", "known_error": "It usually reads low, and it failed its check on changes. For about 35 chalcogenide glasses and films at room temperature, it gave a median of about 0.75 of the measured value, and 0.6 to 1.15 for eight in ten. Most bulk selenides read about 0.7, as did Ge₂Sb₂Te₅, the best-measured film, while one laboratory's films and two Te-rich glasses mostly read high. It followed the changes among bulk Ge–Ga–Se glasses, but among like tellurides it did worse than assuming none. Other temperatures are unchecked, and many such glasses soften or crystallise below 600 K.", "at_300_k_w_per_m_k": 0.15, "along_x_y_and_z_at_300_k_w_per_m_k": [0.133, 0.156, 0.16], "by_temperature_w_per_m_k": {"100 K": 0.14, "150 K": 0.146, "200 K": 0.148, "250 K": 0.149, "300 K": 0.15, "400 K": 0.151, "500 K": 0.151, "600 K": 0.151}}, "dielectric_response": {"method": "Perturbation theory in r²SCAN+rVV10 by our DFT code, on one shifted k-point, with the ions' part from the harmonic modes at Γ. One soft mode can dominate that part in a cell.", "known_error": "These weren't checked against measurements, and defect levels in a quenched cell's gap can inflate them. In 99 chalcogenide cells the electronic constant was a median 6% above that of a method in VASP, and the static one 9%. In this cell, the program warned that the k-points may be too few for this response.", "electronic_dielectric_constant": 19.3, "static_dielectric_constant": 32.0, "mean_born_charges_e": {"Ga": 2.55, "Sb": 0.95, "Se": -2.6, "Te": -2.1}}, "notes_on_the_results": {"remarks": ["1 of the 6 melts showed Bragg peaks at first, and ended amorphous only when cooled again, faster."]}, "run_times": ["r²SCAN+rVV10 relaxation, perturbation theory with a field and Allen–Feldman sums in our DFT code (100 atoms): 4,476 s on 16 vCPUs (AMD EPYC)."]}